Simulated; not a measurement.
{"formula": "Dy2NiSn6", "space_group": "Cmmm", "property": "surface energy and work function", "of": {"face": "(0 1 0)", "terminations": ["2 Sn, with Ni at 1.56 Å beneath it as cut", "Dy, with Sn at 0.71 Å beneath it as cut"]}, "method": {"name": "r²SCAN on a slab", "program": "our DFT code", "known_error": "In our r²SCAN tests, work functions were 0.2 eV too low on average and up to 0.7 (37 faces of 16 crystals), and five elements' mean surface energies within 21% of measurement; compounds' are untested."}, "notes": ["The surface stress is rough: in our test on one face of a metal, it went from 0.8 to 1.9 N/m with the mesh and the thickness.", "The cut breaks 21.1 Dy–Sn (3.27 Å) bonds per nm², for the two new faces together.", "The slab's two sides differ, so its energy and stress are their means, and any pair of numbers is in the order of the terminations.", "The slab is bare and stoichiometric. A learned potential (PET-OMat) chose its cut and starting positions, from which r²SCAN relaxed it, with its middle held. A reconstruction may have been missed, and no other thickness was tried.", "The values leave out spin–orbit coupling.", "The remaining notes are on the crystal's structure and ground state.", "Dy is calculated as trivalent, with its 4f electrons held in the core, so their moment and levels are left out. Its PAW file is pslibrary's, regenerated with an added f projector that was set by agreement with VASP.", "The ground state's values with spin–orbit coupling are our DFT code's without it, plus the changes that VASP finds in r²SCAN, since our DFT code can't add it with our PAW files that hold 4f electrons in the core."], "structure": {"cell": {"a": 4.325, "b": 22.806, "c": 4.384}, "sites": [["Dy", "4i", 0, 0.1755, 0], ["Ni", "2c", 0.5, 0, 0.5], ["Sn", "4i", 0, 0.4318, 0], ["Sn", "4j", 0, 0.0688, 0.5], ["Sn", "4j", 0, 0.2934, 0.5]], "relaxed_in": "r²SCAN", "starting_structure": "a calculated one from the Materials Project", "slab": {"atoms": 9, "thickness_A": 11.4, "surface_cell": {"a": 4.32, "b": 4.38, "gamma": 90.0}}}, "values": {"mean_surface_energy_J_per_m2": 0.9, "work_function_eV": [4.38, 2.71], "mean_tensile_surface_stress_averaged_over_directions_N_per_m": -0.2, "outer_atoms_move_out_from_slab_middle_A": [{"Sn": 0.0}, {"Dy": -0.33}]}, "ground_state": {"method": "r²SCAN", "program": "our DFT code", "energy_above_hull_meV_per_atom": 0, "magnetic_order_without_4f_moments": "none"}, "run_times": {"this_property": ["The learned potential PET-OMat, first guess at the structure, which DFT may not use (9 atoms): 6 s on 4 vCPUs (AMD EPYC).", "The learned potential PET-OMat, screening and relaxations of candidate slabs, 3 runs (at most 112 atoms): from 23 s (1 face) to 3.5 min (14 faces) on 16 vCPUs (AMD EPYC), summing to 4.7 min.", "Our DFT code, r²SCAN relaxation in a fixed cell, 5 runs (cell with vacuum): from 13 s (9 atoms, 81 k-points, 4 steps) to 74 s (27 atoms, 36 k-points, 7 steps) on 16 vCPUs (AMD EPYC), summing to 4.7 min.", "Our DFT code, r²SCAN single point (9 atoms, 169 k-points, cell with vacuum): 51 s on 4 vCPUs (AMD EPYC).", "Our DFT code, r²SCAN single point, 7 runs: from 22 s (9 atoms, 975 k-points) to 90 s (27 atoms, 65 k-points, cell with vacuum) on 16 vCPUs (AMD EPYC), summing to 5.0 min.", "Together these used 3.9 vCPU-hours.", "These runs were for 5 cuts of its faces together."]}}